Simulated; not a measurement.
{"series": "Permittivity and gap: perovskite SrTiO₃ with n times 1 Bi for Sr and 1 Li for Sr, in the lowest arrangement found, stress-free", "what_changes": "the share", "about": "These values are gathered from the members' own records, and the series may have further members that aren't given here. A pair of members is compared in the methods that have both. The methods disagree on it if two put it in opposite orders, each by more than any stated margin, and it's otherwise too close to tell if one is within that margin. Signs are counted likewise. A percentage is null where the mean size is within the margin. Agreement between methods doesn't show that they're right.", "quantities": [{"quantity": "1000 over the mean static permittivity", "methods_and_checks": [{"for": ["n = 0"], "about": "DFT in VASP at 0 K, in small ordered cells, from structures that the learned potential PET-MAD proposed. Each functional has its own relaxations. A ferroelectric cell's permittivity is that of one frozen domain. So a dopant or strain that makes it more polar can lower it here, and yet raise it at room temperature, by bringing the Curie point nearer. No such permittivity has a check against measurements. Of the checks against measurements that bear on such cells, r²SCAN+rVV10 passed 2 and missed 2, as the members' records say. Undoped SrTiO₃ is slightly ferroelectric here in r²SCAN+rVV10 and PBEsol, but not in the LDA, so a change that undoes this can raise its permittivity. The real crystal isn't polar even when cold, because of its ions' quantum motion, which is left out here."}, {"for": ["n = 1 in 8 formula units, Sr₆BiLiTi₈O₂₄", "n = 1 in 4 formula units, Sr₂BiLiTi₄O₁₂"], "about": "DFT in VASP at 0 K, in small ordered cells, from structures that the learned potential PET-MAD proposed. Each functional has its own relaxations. A ferroelectric cell's permittivity is that of one frozen domain. So a dopant or strain that makes it more polar can lower it here, and yet raise it at room temperature, by bringing the Curie point nearer. No such permittivity has a check against measurements. Of the checks against measurements that bear on such cells, r²SCAN+rVV10 passed 2 and missed 3, as the members' records say. It missed the check of changes with doping and alloying. A doped cell is one arrangement in one shape of cell, either of which can decide the sign of a change. Undoped SrTiO₃ is slightly ferroelectric here in r²SCAN+rVV10 and PBEsol, but not in the LDA, so a change that undoes this can raise its permittivity. The real crystal isn't polar even when cold, because of its ions' quantum motion, which is left out here."}], "members": [{"member": "n = 0", "note": "By formal charges, its ions' shifts give a polarisation in µC/cm² of 8.6 in r²SCAN+rVV10, 13.5 in PBEsol and 0 in the LDA. Its own record lists a doubt.", "r²SCAN+rVV10": 1.5, "PBEsol": 3.1, "LDA": 1.5}, {"member": "n = 1 in 8 formula units, Sr₆BiLiTi₈O₂₄", "note": "By formal charges, its ions' shifts give a polarisation in µC/cm² of 36.8 in r²SCAN+rVV10, 38.9 in PBEsol and 33.1 in the LDA. In the LDA a direction is too flat to resolve, so the value may be as low as 0. Its own record lists a doubt.", "r²SCAN+rVV10": 13.3, "PBEsol": 12.7, "LDA": 4.7}, {"member": "n = 1 in 4 formula units, Sr₂BiLiTi₄O₁₂", "note": "By formal charges, its ions' shifts give a polarisation in µC/cm² of 47 in r²SCAN+rVV10, 46.1 in PBEsol and 40 in the LDA. Its own record lists a doubt.", "r²SCAN+rVV10": 17.0, "PBEsol": 14.3, "LDA": 12.8}], "agreement": {"margin": 0.4, "all methods": {"on_each_member's_sign": {"agree": 3, "disagree": 0}, "on_each_pair's_order": {"agree": 3, "disagree": 0}}, "PBEsol against r²SCAN+rVV10": {"on_each_member's_sign": {"agree": 3, "disagree": 0}, "on_each_pair's_order": {"agree": 3, "disagree": 0}, "mean_difference": -0.567, "mean_absolute_difference_as_percent_of_the_mean_size": 15.4, "mean_absolute_difference_in_changes_between_members_as_percent_of_their_mean_size": 27.7}, "LDA against r²SCAN+rVV10": {"on_each_member's_sign": {"agree": 3, "disagree": 0}, "on_each_pair's_order": {"agree": 3, "disagree": 0}, "mean_difference": -4.27, "mean_absolute_difference_as_percent_of_the_mean_size": 40.3, "mean_absolute_difference_in_changes_between_members_as_percent_of_their_mean_size": 55.5}}}, {"quantity": "the permittivity between fields of ±1 MV/cm along the most polarisable axis", "methods_and_checks": [{"for": ["n = 0"], "about": "DFT in VASP at 0 K, in small ordered cells, from structures that the learned potential PET-MAD proposed. Each functional has its own relaxations. Of the checks against measurements that bear on such cells, r²SCAN+rVV10 passed none and missed 1, as the members' records say."}, {"for": ["n = 1 in 8 formula units, Sr₆BiLiTi₈O₂₄", "n = 1 in 4 formula units, Sr₂BiLiTi₄O₁₂"], "about": "DFT in VASP at 0 K, in small ordered cells, from structures that the learned potential PET-MAD proposed. Each functional has its own relaxations. Of the checks against measurements that bear on such cells, r²SCAN+rVV10 passed none and missed 1, as the members' records say. A doped cell is one arrangement in one shape of cell, either of which can decide the sign of a change."}], "members": [{"member": "n = 0", "note": "The field switches it in r²SCAN+rVV10 and PBEsol. Its own record lists a doubt.", "r²SCAN+rVV10": 239.0, "PBEsol": 267.0, "LDA": 195.0}, {"member": "n = 1 in 8 formula units, Sr₆BiLiTi₈O₂₄", "note": "Its own record lists a doubt.", "r²SCAN+rVV10": 91.2, "PBEsol": 97.9, "LDA": 115.0}, {"member": "n = 1 in 4 formula units, Sr₂BiLiTi₄O₁₂", "note": "Its own record lists a doubt.", "r²SCAN+rVV10": 80.6, "PBEsol": 93.0, "LDA": 96.9}], "agreement": {"margin": 5.8, "all methods": {"on_each_member's_sign": {"agree": 3, "disagree": 0}, "on_each_pair's_order": {"agree": 2, "disagree": 0, "too_close_to_tell": 1}}, "PBEsol against r²SCAN+rVV10": {"on_each_member's_sign": {"agree": 3, "disagree": 0}, "on_each_pair's_order": {"agree": 2, "disagree": 0, "too_close_to_tell": 1}, "mean_difference": 15.7, "mean_absolute_difference_as_percent_of_the_mean_size": 11.5, "mean_absolute_difference_in_changes_between_members_as_percent_of_their_mean_size": 13.4}, "LDA against r²SCAN+rVV10": {"on_each_member's_sign": {"agree": 3, "disagree": 0}, "on_each_pair's_order": {"agree": 3, "disagree": 0}, "mean_difference": -1.3, "mean_absolute_difference_as_percent_of_the_mean_size": 20.5, "mean_absolute_difference_in_changes_between_members_as_percent_of_their_mean_size": 42.8}}}, {"quantity": "the gap, in eV", "methods_and_checks": [{"for": ["n = 0"], "about": "DFT in VASP at 0 K, in small ordered cells, from structures that the learned potential PET-MAD proposed. Each functional has its own relaxations, but for the hybrids and any G₀W₀, which are on the r²SCAN+rVV10 structures. Of the checks against measurements that bear on such cells, HSE06 passed 1 and missed none, as the members' records say."}, {"for": ["n = 1 in 8 formula units, Sr₆BiLiTi₈O₂₄", "n = 1 in 4 formula units, Sr₂BiLiTi₄O₁₂"], "about": "DFT in VASP at 0 K, in small ordered cells, from structures that the learned potential PET-MAD proposed. Each functional has its own relaxations, but for the hybrids and any G₀W₀, which are on the r²SCAN+rVV10 structures. Of the checks against measurements that bear on such cells, HSE06 passed 1 and missed none, as the members' records say. A doped cell is one arrangement in one shape of cell, either of which can decide the sign of a change."}], "members": [{"member": "n = 0", "note": "Its own record lists a doubt.", "r²SCAN+rVV10": 2.38, "PBEsol": 2.12, "LDA": 1.98, "HSE06": 3.49, "dielectric-dependent hybrid": 3.42}, {"member": "n = 1 in 8 formula units, Sr₆BiLiTi₈O₂₄", "note": "Its own record lists a doubt.", "r²SCAN+rVV10": 2.45, "PBEsol": 2.05, "LDA": 2.07, "HSE06": 3.6, "dielectric-dependent hybrid": 3.6}, {"member": "n = 1 in 4 formula units, Sr₂BiLiTi₄O₁₂", "note": "Its own record lists a doubt.", "r²SCAN+rVV10": 2.75, "PBEsol": 2.35, "LDA": 2.28, "HSE06": 3.88, "dielectric-dependent hybrid": 3.87}], "agreement": {"margin": 0.02, "all methods": {"on_each_member's_sign": {"agree": 3, "disagree": 0}, "on_each_pair's_order": {"agree": 2, "disagree": 1}}, "PBEsol against r²SCAN+rVV10": {"on_each_member's_sign": {"agree": 3, "disagree": 0}, "on_each_pair's_order": {"agree": 2, "disagree": 1}, "mean_difference": -0.353, "mean_absolute_difference_as_percent_of_the_mean_size": 14.0, "mean_absolute_difference_in_changes_between_members_as_percent_of_their_mean_size": 37.8}, "LDA against r²SCAN+rVV10": {"on_each_member's_sign": {"agree": 3, "disagree": 0}, "on_each_pair's_order": {"agree": 3, "disagree": 0}, "mean_difference": -0.417, "mean_absolute_difference_as_percent_of_the_mean_size": 16.5, "mean_absolute_difference_in_changes_between_members_as_percent_of_their_mean_size": 24.3}, "HSE06 against r²SCAN+rVV10": {"on_each_member's_sign": {"agree": 3, "disagree": 0}, "on_each_pair's_order": {"agree": 3, "disagree": 0}, "mean_difference": 1.13, "mean_absolute_difference_as_percent_of_the_mean_size": 44.7, "mean_absolute_difference_in_changes_between_members_as_percent_of_their_mean_size": 10.8}, "dielectric-dependent hybrid against r²SCAN+rVV10": {"on_each_member's_sign": {"agree": 3, "disagree": 0}, "on_each_pair's_order": {"agree": 3, "disagree": 0}, "mean_difference": 1.1, "mean_absolute_difference_as_percent_of_the_mean_size": 43.7, "mean_absolute_difference_in_changes_between_members_as_percent_of_their_mean_size": 29.7}}}]}